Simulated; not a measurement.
{"formula": "MgNi8", "space_group": "I4/mmm", "property": "relaxed structure and formation energy", "method": {"name": "r²SCAN", "program": "dft", "known_error": "On magnetic metals in our tests, it missed measured formation enthalpies by 0.08 eV per atom and volumes by 2% on average. Its competing phases and elements may have used any of our builds. Put on one zero, their energies agreed within 0.13 meV per atom in nine of ten, but about one magnetic run in fifty ended in another state."}, "notes": ["A learned potential took the relaxation's first steps, and DFT finished it. No distortion of lower symmetry was looked for, except any that an order of spins or orbitals brings, so the crystal may be unstable against one.", "The hull is built from a list of measured and predicted phases of these elements, in the same method. Most of those were relaxed by a learned potential and then loosely by DFT, which in a few left the potential's cell as it was.", "In our tests the cohesive energies of 22 transition metals missed by 0.4 eV per atom on average, and a compound carries its elements' errors in proportion.", "The states at the Fermi level are averaged over about 0.1 eV.", "A label such as Ni1 counts that element's sites, in the structure's order.", "The formation energy is relative to hcp Mg and ferromagnetic fcc Ni.", "Our list of phases has no other structure of this formula, so none was compared.", "r²SCAN can give a metal moments that are too large, or that the real one lacks, and can choose the wrong order."], "values": {"formation_energy_eV_per_atom": 0.005, "energy_above_hull_meV_per_atom": 60, "cohesive_energy_eV_per_atom": 4.32, "band_gap_eV": 0.0, "states_at_fermi_level_per_eV_per_atom": 1.03, "unenhanced_sommerfeld_coefficient_mJ_per_K2_per_mol_of_atoms": 2.43, "density_g_per_cm3": 8.25, "volume_Å3_per_atom": 11.05, "magnetic_order": "ferromagnetic", "kind_of_order_is_decided_in_this_method": true, "net_moment_μB_per_formula_unit": 4.68, "dimensions_of_bonding": 3, "is_polar": false, "nearest_neighbours_Å": {"Ni–Ni": 2.41, "Mg–Ni": 2.54}, "neighbours": {"Mg": "12 Ni (4 at 2.54 and 8 at 2.55 Å) [cuboctahedron]", "Ni1": "10 Ni at 2.41 to 2.60 Å and 2 Mg at 2.55 Å [cuboctahedron]", "Ni2": "11 Ni (1 at 2.44, 6 at 2.46 and 4 at 2.52 Å) and 1 Mg at 2.54 Å [cuboctahedron]"}, "shortest_distances_of_other_pairs_Å": {"Mg–Mg": 3.53}, "lowest_mixture_of_other_formulas": [{"formula": "Ni", "share_of_atoms": 0.667}, {"formula": "MgNi2", "space_group": "P6_3/mmc", "share_of_atoms": 0.333, "formation_energy_eV_per_atom": -0.167, "structure_is_from": "the Materials Project"}], "energy_above_that_mixture_meV_per_atom": 60}, "structure": {"cell": {"a": 7.508, "c": 3.527}, "sites": [["Mg", "2a", 0, 0, 0], ["Ni", "8h", 0.3272, 0.3272, 0], ["Ni", "8i", 0.3378, 0, 0]], "relaxed_in": "r²SCAN", "before_relaxation": {"source": "a calculated one from the Alexandria database", "space_group": "I4/mmm", "cell": {"a": 7.583, "c": 3.57}, "sites": [["Mg", "2a", 0, 0, 0], ["Ni", "8h", 0.3272, 0.3272, 0], ["Ni", "8i", 0.3379, 0, 0]]}}, "notes_on_the_results": {"notes": ["The relaxed crystal is itself among the listed phases, one from Alexandria."]}, "run_times": {"relaxation_and_ground_state": ["The learned potential PET-OMat, first guess at the structure, which DFT may not use (9 atoms): 9 s on 4 vCPUs (AMD EPYC).", "r²SCAN single point, 5 runs (9 atoms): from 8 s (81 k-points, spin-polarised) to 33 s (1,029 k-points, spin-polarised) on 4 vCPUs (AMD EPYC), summing to 95 s.", "r²SCAN single point, 8 runs (spin-polarised): from 12 s (9 atoms, 648 k-points, light settings) to 28 s (36 atoms, 160 k-points, light settings) on 16 vCPUs, summing to 2.6 min.", "r²SCAN relaxation, 2 runs (spin-polarised, 5 steps): 8 s (9 atoms, 375 k-points) and 24 s (18 atoms, 192 k-points) on 16 vCPUs (AMD EPYC).", "r²SCAN single point (9 atoms, 648 k-points, spin-polarised, light settings): 83 s on 4 vCPUs (AMD EPYC).", "r²SCAN single point (9 atoms, 648 k-points, spin-polarised, light settings): 1.7 min on 16 vCPUs (AMD EPYC).", "r²SCAN single point with band energies (9 atoms, 1,029 k-points, bands at 229 k-points, spin-polarised): 23 s on 16 vCPUs (AMD EPYC).", "Together these used 96 vCPU-minutes."]}}